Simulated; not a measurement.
{"formula": "SrNiUSe3", "space_group": "Cmcm", "property": "refractive index and optical absorption", "method": {"name": "r²SCAN by independent particles, moved to HSE06's gap, without excitons, local fields, phonons or spin–orbit coupling", "program": "dft", "known_error": "We have no test on magnets, and in our tests on 54 other crystals with direct gaps over 1.2 eV, it missed the refractive index measured below the gap by 3% on average."}, "notes": ["Spin–orbit coupling, which is left out, splits a partly filled f shell, and may change the gap and this spectrum markedly.", "HSE06 can open a false gap in a magnetic chalcogenide, pnictide or intermetallic compound of V, Cr, Fe, Co or Ni that is really a metal, or make a real gap far too wide: in one of our tests three times the measured one.", "The onsets share the error of HSE06's gap. We have no test on such magnets, and in our tests on four magnetic dioxides of actinides HSE06 missed the measured gap by 0.3 eV on average.", "Coordinates of k are in the reciprocal axes of the conventional cell.", "The remaining notes are on the crystal's structure and ground state.", "A partly filled 5f shell has several states in r²SCAN, and a calculation can end in one that is up to 0.1 eV per atom above the lowest, with another gap and another ranking of the magnetic orders.", "The ground state's moments on uranium are the spins alone, without the orbital moments that spin–orbit coupling brings. The real moments on uranium, and their order, may be quite different, or they may vanish.", "r²SCAN puts the filled 5f levels of uranium too high and the empty ones too low, so the real gap may be much wider than r²SCAN's.", "r²SCAN can choose the wrong magnetic order, or give one to a crystal that really has none."], "caution": "Some of these results are doubtful; see the notes after them.", "structure": {"cell": {"a": 4.052, "b": 13.565, "c": 10.585}, "sites": [["Sr", "4c", 0, 0.253, 0.25], ["Ni", "4c", 0, 0.5263, 0.25], ["U", "4a", 0, 0, 0], ["Se", "4c", 0, 0.9258, 0.25], ["Se", "8f", 0, 0.3605, 0.5745]], "relaxed_in": "r²SCAN", "starting_structure": "a calculated one from the Alexandria database"}, "values": {"refractive_index_at_long_wavelengths": 3.22, "electronic_permittivity": 10.4, "refractive_index_at_589_nm": 2.97, "refractive_index_at_589_nm_by_polarisation": {"along a": 3.15, "along b": 3.01, "along c": 2.76}, "birefringence_at_long_wavelengths": 0.594, "birefringence_at_589_nm": 0.383, "abbe_number": null, "onset_of_direct_absorption_at_1_per_μm_eV": 1.14, "onset_above_band_gap_eV": 0.17, "onset_of_direct_absorption_at_10_per_μm_eV": 1.26, "direct_absorption_at_589_nm_per_μm": 20, "efficiency_of_an_ideal_solar_cell_0.5_μm_thick_by_direct_absorption_percent": 27.3}, "ground_state": {"method": "r²SCAN", "program": "dft", "energy_above_hull_meV_per_atom": 47, "magnetic_order": "ferrimagnetic", "kind_of_order_is_decided_in_this_method": false}, "notes_on_the_results": {"notes": ["Every transition is moved up by 0.65 eV, which makes the least direct gap 1.02 eV, as in HSE06. The band gap in HSE06 is 0.97 eV, and without phonons nothing is absorbed between the two.", "The transition across r²SCAN's least direct gap, at a point near k = (0.07, 1, 0), is forbidden or nearly so: its Kane energy 2|p|²/m is under 0.01 eV. The first transition at that point whose mean Kane energy is 1 eV or more lies 2.34 eV higher.", "The polarisations' onsets lie close together: their spread, from where one reaches 1 per μm to where all do, is 0.04 eV.", "Up to 8 eV, the mean ε₂, smoothed by 0.1 eV, has a peak of 8.9 at 1.6 eV.", "Light of 589 nm lies above the direct gap, so the index there is the real part of a complex one, which we haven't tested and which can change fast with the wavelength. The mean index doesn't rise from 656 nm to 486, where it is 3.09 and 2.40, so it has no Abbe number.", "Sunlight (AM1.5G) offers 50.0 mA/cm² above the band gap of 0.97 eV, of which a film 500 nm thick on a mirror, with no reflection at its front, absorbs 43.8 by direct transitions. With only the radiative loss of a perfect absorber with that gap, a film's efficiency would be 27.3%. That is as uncertain as the absorption near the edge.", "The shift exceeds the gap that it corrects, so the strength of the absorption near the edge is uncertain. Where that absorption is strong, the index is uncertain too, even at long wavelengths. In a magnet one shift for all transitions is crude, and those within an ion's own shell, which colour many such crystals, are missing. With uranium, spin–orbit coupling could lower the edge by anything from almost nothing to about 1.2 eV, and no value from this spectrum is corrected for that. If p, d or f levels of uranium form a band edge, spin–orbit coupling mixes them, which can brighten a weak or forbidden transition, though not one that parity forbids. r²SCAN misplaces the f levels of uranium, so the transitions from or to them are unreliable.", "The remaining notes are on the crystal's structure and ground state.", "The magnetic order is undecided, since the lowest states are too close to rank with confidence.", "The gap depends on the order: in r²SCAN and on the same k-points, another state, with opposed spins and no net moment, has a gap that is 0.10 eV wider."]}, "run_times": {"this_property": ["HSE06 single point with band energies, 2 runs (12 atoms, 24 k-points, bands at 5 k-points, spin-polarised): 10 to 11 min each on 16 vCPUs (Intel Xeon).", "PBEsol+U single point, 2 runs (12 atoms, 12 k-points, spin-polarised): 12 s to 2.8 min each on 4 vCPUs (AMD EPYC).", "PBEsol+U search for the lowest filling of the orbitals (12 atoms, 12 k-points, spin-polarised, light settings): 3.5 min on 4 vCPUs (AMD EPYC).", "r²SCAN single point with independent-particle optics, 2 runs (12 atoms, 144 k-points, spin-polarised): 47 s (1 k-point for the optics, 60 empty bands) and 4.9 min (98 empty bands, k·p interpolation between the k-points) on 16 vCPUs.", "Together these used 7.8 vCPU-hours."]}}